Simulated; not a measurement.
{"formula": "FePt9In2", "space_group": "P4/mmm", "property": "magnetic ground state among collinear orders", "method": {"name": "r²SCAN", "program": "dft", "known_error": "On metals of V to Ni other than oxides and halides in our tests, it told rightly whether a magnet has a net moment or is an antiferromagnet in 82 of 96, made strong magnets' net moments 14% too large on average, and gave moments to 13 of 22 that have no magnetic order. Its competing phases and elements may have used any of our builds. Put on one zero, their energies agreed within 0.13 meV per atom in nine of ten, but about one magnetic run in fifty ended in another state."}, "notes": ["The moments are spins alone, and a site's is that within a sphere whose radius is about 0.4 of its atom's shortest bond.", "A label such as Pt1 counts that element's sites, in the structure's order.", "The values with spin–orbit coupling rest on a further run, with no atom moved and the spins started along c. All the others leave it out.", "The polarisation is averaged over about 0.1 eV.", "Moments that are too large can reverse the polarisation's sign, as they do in iron.", "In our tests r²SCAN made most magnetic metals' net moments too large, a few by over half. A weak moment can be several times too large, and even a large one may not be real."], "caution": "Some of these results are doubtful; see the notes after them.", "structure": {"cell": {"a": 3.977, "c": 11.901}, "sites": [["Fe", "1a", 0, 0, 0], ["Pt", "1c", 0.5, 0.5, 0], ["Pt", "2e", 0, 0.5, 0.5], ["Pt", "2h", 0.5, 0.5, 0.3289], ["Pt", "4i", 0, 0.5, 0.1563], ["In", "2g", 0, 0, 0.3297]], "relaxed_in": "r²SCAN", "starting_structure": "a calculated one from the Alexandria database"}, "values": {"magnetic_order": "ferromagnetic", "kind_of_order_is_decided_in_this_method": true, "net_moment_μB_per_formula_unit": 5.24, "magnetisation_T": 0.32, "site_moments_μB": {"Fe": 3.62, "Pt1": 0.33, "Pt2": 0.07, "Pt3": 0.1, "Pt4": 0.28}, "spin_polarisation_at_fermi_level_percent": 6, "with_spin_orbit": {"sizes_of_spin_moments_μB": {"Fe": 3.61, "Pt": {"from": 0.04, "to": 0.27}}, "net_spin_moment_μB_per_formula_unit": 4.85}, "without_it_on_the_same_k_points": {"sizes_of_spin_moments_μB": {"Fe": 3.63, "Pt": {"from": 0.05, "to": 0.29}}, "net_spin_moment_μB_per_formula_unit": 5.0}, "list_of_orders": [{"order": "parallel spins", "energy_meV_per_magnetic_atom": 0}, {"order": "spins opposed in all of the Fe–Fe pairs at 3.98 Å and all at 11.90 Å", "energy_meV_per_magnetic_atom": 3.9}, {"order": "spins opposed in all of the Fe–Fe pairs at 3.98 Å and none at 11.90 Å", "energy_meV_per_magnetic_atom": 10.7}, {"order": "spins opposed in half of the Fe–Fe pairs at 3.98 Å and all at 11.90 Å", "energy_meV_per_magnetic_atom": 14.8}]}, "ground_state": {"method": "r²SCAN", "program": "dft", "energy_above_hull_meV_per_atom": 0}, "notes_on_the_results": {"notes": ["By their coarse meshes of k-points, the list's energies can be several meV off.", "This is the lowest state found from nine collinear starts. The list's distances and energies, per Fe, are from rougher runs with fewer k-points, on the structure relaxed from parallel spins. With the two compared states relaxed and with the full k-points, the best other state lies 10.1 meV per Fe higher. The list leaves out further states, from +17.8 up."]}}